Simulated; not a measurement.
{"formula": "Cs2U3HfO12", "space_group": "R-3m", "property": "Bader charges", "method": {"name": "r²SCAN, with Bader's analysis of the density", "program": "our DFT code", "known_error": "In our tests on over 100 crystals, our DFT code's and VASP's mean charges of an element differed by 0.01 e in the median, and by about 0.3 e at most, in perchlorates, where our DFT code's match a calculation with all the electrons."}, "notes": ["A Bader charge is not an oxidation state: in a salt it's usually smaller, and in an alloy it also counts how the atoms share the space.", "Our own script averages the atoms' charges, and gives any maximum of the density on a bond between two like atoms of a non-metal or metalloid to those atoms.", "The values leave out spin–orbit coupling.", "The remaining notes are on the crystal's structure and ground state.", "Where empty 5f levels set the gap, that in r²SCAN can be far narrower than a hybrid functional's, and we haven't tested it against measurement.", "With spin–orbit coupling a gap in r²SCAN is usually too narrow, so it needn't be nearer the real one than the gap without."], "values": {"mean_charges_e": {"Cs": 0.92, "U": 3.04, "Hf": 2.76, "O": -1.14}, "mean_basin_volumes_Å3": {"Cs": 41.0, "U": 14.2, "Hf": 10.0, "O": 16.7}}, "structure": {"cell": {"a": 7.924, "c": 18.533}, "sites": [["Cs", "6c", 0, 0, 0.3735], ["U", "9d", 0.5, 0, 0.5], ["Hf", "3a", 0, 0, 0], ["O", "18h", 0.1247, 0.8753, 0.9367], ["O", "18h", 0.1272, 0.8728, 0.1905]], "relaxed_in": "r²SCAN", "starting_structure": "a calculated one from the Alexandria database"}, "ground_state": {"method": "r²SCAN", "program": "our DFT code", "energy_above_hull_meV_per_atom": 0, "magnetic_order": "none"}, "run_times": {"this_property": ["Our DFT code, r²SCAN single point with Bader charges (18 atoms, 5×5×5 k-mesh): 83 s on 4 vCPUs (Intel Xeon)."]}}